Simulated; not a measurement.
{"formula": "Ca5CuAg4", "space_group": "P4/mmm", "property": "Bader charges", "method": {"name": "r²SCAN, with Bader's analysis of the density", "program": "our DFT code", "known_error": "In our tests on over 100 crystals, our DFT code's and VASP's mean charges of an element differed by 0.01 e in the median, and by about 0.3 e at most, in perchlorates, where our DFT code's match a calculation with all the electrons."}, "notes": ["A Bader charge is not an oxidation state: in a salt it's usually smaller, and in an alloy it also counts how the atoms share the space.", "Our own script averages the atoms' charges, and gives any maximum of the density on a bond between two like atoms of a non-metal or metalloid to those atoms.", "Electrons between the atoms, as in an electride, count as an atom's unless the density has a maximum there."], "values": {"mean_charges_e": {"Ca": 1.32, "Cu": -1.34, "Ag": -1.32}, "mean_basin_volumes_Å3": {"Ca": 15.1, "Cu": 31.0, "Ag": 34.5}}, "structure": {"cell": {"a": 3.659, "c": 18.231}, "sites": [["Ca", "1a", 0, 0, 0], ["Ca", "2g", 0, 0, 0.2028], ["Ca", "2g", 0, 0, 0.4062], ["Cu", "1d", 0.5, 0.5, 0.5], ["Ag", "2h", 0.5, 0.5, 0.1016], ["Ag", "2h", 0.5, 0.5, 0.3046]], "relaxed_in": "r²SCAN", "starting_structure": "a calculated one from the Alexandria database"}, "ground_state": {"method": "r²SCAN", "program": "our DFT code", "energy_above_hull_meV_per_atom": 50, "magnetic_order": "none"}, "run_times": {"this_property": ["Our DFT code, r²SCAN single point with Bader charges (10 atoms, 392 k-points): 31 s on 4 vCPUs (AMD EPYC)."]}}